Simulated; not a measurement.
{"formula": "LaMoRuP2", "space_group": "I-4m2", "property": "orbital make-up of the electronic states", "method": {"name": "r²SCAN, with Löwdin's projections of the states", "program": "our DFT code", "known_error": "In our tests on 61 crystals, our DFT code and VASP agreed within 0.05 eV on a centre and 1 point on a share nine times in ten, but another choice of orbitals often changes a share by 10 to 60% of itself, and typically moves a centre by 0.1 eV, or by 0.3 for an early metal's d and 0.7 for a metal's p."}, "notes": ["Our DFT code projects the states on free atoms' orbitals, made orthogonal by Löwdin's method, and our own script averages over energy, so counts and shares are approximate.", "A shell's centre is the mean energy of the middle 80% of its filled states, over all its element's atoms, and its marks are the means around their 10% and 90% points. Its count includes its share of the bonds, so a formally empty shell has one too.", "Energies are from the Fermi level, and states are counted down to −12 eV, or −17 for La 5d, Mo 4d and P 3p. A shell may have gaps between its marks, so its centre is a mean and needn't be a level. Weight in a distant band can pull a mark far out, and the centre too.", "Densities of states are of both spins, and are converged to about 5%, except beside narrow peaks and in dips. Those at the Fermi level are averaged over about 0.1 eV, so beside a steep edge they take in its tail.", "The rest of the states lies in shells that aren't named, such as most elements' outer s, or in no orbital, as between the atoms. Most metals' empty p shells aren't projected on, so their neighbours' counts and shares take in part of that weight.", "The d shell of La is wide enough to take in part of the neighbours' states, so its weight in the filled states and at the Fermi level can be too high.", "The f shell of La is empty in the free atom, so its count is mixed in from other states, and its weight in the filled states and at the Fermi level depends much on the projection."], "structure": {"cell": {"a": 4.178, "c": 10.416}, "sites": [["La", "2a", 0, 0, 0], ["Mo", "2c", 0, 0.5, 0.25], ["Ru", "2d", 0, 0.5, 0.75], ["P", "4e", 0, 0, 0.3551]], "relaxed_in": "r²SCAN", "starting_structure": "a calculated one from the Alexandria database"}, "values": {"filled_shells": {"La 5d": {"electrons_per_atom": 2.1, "centre_eV": -2.75, "lower_mark_eV": null, "upper_mark_eV": -0.3}, "La 4f": {"electrons_per_atom": 0.2, "centre_eV": -1.82, "lower_mark_eV": -5.3, "upper_mark_eV": -0.2}, "Mo 4d": {"electrons_per_atom": 5.6, "centre_eV": -2.5, "lower_mark_eV": -6.6, "upper_mark_eV": -0.3}, "Ru 4d": {"electrons_per_atom": 7.5, "centre_eV": -2.77, "lower_mark_eV": -5.6, "upper_mark_eV": -0.7}, "P 3p": {"electrons_per_atom": 3.4, "centre_eV": -4.48, "lower_mark_eV": -6.0, "upper_mark_eV": -2.3}}, "states_at_the_fermi_level_per_eV_per_atom": 0.65, "mean_states_per_eV_per_atom_in_ranges_from_the_fermi_level": {"−1.5 to 0 eV": 0.73, "−0.3 to 0 eV": 0.88, "0 to 0.3 eV": 0.53, "0 to 1.5 eV": 0.53}, "shares_at_the_fermi_level_percent": {"Mo 4d": 39, "Ru 4d": 22, "La 5d": 15, "P 3p": 12, "La 4f": 4, "the rest": 9}, "states_at_the_fermi_level_per_eV_per_atom_of_its_element": {"La 5d": 0.49, "La 4f": 0.11, "Mo 4d": 1.26, "Ru 4d": 0.72, "P 3p": 0.19}}, "ground_state": {"method": "r²SCAN", "program": "our DFT code", "energy_above_hull_meV_per_atom": 123, "magnetic_order": "none"}, "notes_on_the_results": {"notes": ["Part of La 5d lies far down, among the s bands, which pull its lower mark down to −8.2 eV, so that isn't given as a value.", "Within 1.5 eV of the Fermi level the density of states, per eV and atom and averaged over about 0.1 eV, is highest (0.94) at −0.20 eV. It stays above half of that from −1.03 to +0.68 eV. Within 1.5 eV of the Fermi level it is lowest (0.43) at −1.10 eV."]}, "run_times": {"this_property": ["Our DFT code, r²SCAN single point with density of states (5 atoms, 9×9×9 k-mesh, 17×17×17 k-mesh for the density of states): 72 s on 4 vCPUs (Intel Xeon)."]}}